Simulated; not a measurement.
{"formula": "CaMg2Sn2", "space_group": "P4/nmm", "property": "electric field gradients and quadrupole couplings", "method": {"name": "r²SCAN", "program": "dft", "known_error": "In our tests on 74 crystals, 83 quadrupole couplings of various elements lay typically 10% from the measured ones, and within 25% four times in five, though small ones can be far off."}, "notes": ["The gradients are for atoms at rest. Vzz is the tensor's principal value of largest size. A coupling is the size of eQVzz/h, for the isotope's tabulated quadrupole moment Q (Stone, IAEA, INDC(NDS)-0833, 2021). A site's number counts its element's sites in the structure's order.", "Spin–orbit coupling is left out, which can move the gradients at and beside Sn. In our tests it moved some heavy elements' by next to nothing, and Bi's in Bi₂Se₃ by over half."], "caution": "Some of these results are doubtful; see the notes after them.", "values": {"sites": {"Ca": {"Vzz_1e21_V_per_m2": 1.23, "asymmetry": 0.0, "isotope": "43Ca", "quadrupole_coupling_size_MHz": 1.21, "highest_NQR_line_MHz": 0.259}, "Mg1": {"Vzz_1e21_V_per_m2": -0.17, "asymmetry": 0.0, "Vzz_axis": "along c", "isotope": "25Mg", "quadrupole_coupling_size_MHz": 0.799, "highest_NQR_line_MHz": 0.24}, "Mg2": {"Vzz_1e21_V_per_m2": -1.23, "asymmetry": 0.0, "Vzz_axis": "along c (towards a neighbouring Sn)", "isotope": "25Mg", "quadrupole_coupling_size_MHz": 5.92, "highest_NQR_line_MHz": 1.78}, "Sn1": {"Vzz_1e21_V_per_m2": -17.8, "asymmetry": 0.0}, "Sn2": {"Vzz_1e21_V_per_m2": 0.34, "asymmetry": 0.0}}}, "structure": {"origin_choice": 2, "cell": {"a": 4.69, "c": 12.201}, "sites": [["Ca", "2c", 0.25, 0.25, 0.2484], ["Mg", "2a", 0.75, 0.25, 0], ["Mg", "2c", 0.25, 0.25, 0.6385], ["Sn", "2b", 0.75, 0.25, 0.5], ["Sn", "2c", 0.25, 0.25, 0.8597]], "relaxed_in": "r²SCAN", "starting_structure": "a calculated one from the Alexandria database"}, "ground_state": {"method": "r²SCAN", "program": "dft", "energy_above_hull_meV_per_atom": 77, "magnetic_order": "none"}, "notes_on_the_results": {"notes": ["At Ca, Sn1 and Sn2, a coarser mesh of k-points may change the gradient by up to a quarter, or by 0.04 × 10²¹ V/m² where it is small.", "The remaining notes are on the crystal's structure and ground state.", "Another structure of this formula, one built by analogy with a form of BaMg₂Sn₂, in space group P4/nmm too but with its atoms arranged differently, lies 10 meV per atom below the crystal."]}, "run_times": {"this_property": ["r²SCAN single point with electric field gradients, 2 runs (10 atoms): 4 s (726 k-points) and 20 s (1,568 k-points) on 16 vCPUs."]}}